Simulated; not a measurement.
{"formula": "TlSrIO6", "space_group": "P312", "property": "electric field gradients and quadrupole couplings", "method": {"name": "r²SCAN", "program": "dft", "known_error": "In our tests on 74 crystals, 83 quadrupole couplings of various elements lay typically 10% from the measured ones, and within 25% four times in five, though small ones can be far off."}, "notes": ["The gradients are for atoms at rest. Vzz is the tensor's principal value of largest size. A coupling is the size of eQVzz/h, for the isotope's tabulated quadrupole moment Q (Stone, IAEA, INDC(NDS)-0833, 2021).", "Spin–orbit coupling is left out, which can move the gradients at and beside Tl and I. In our tests it moved some heavy elements' by next to nothing, and Bi's in Bi₂Se₃ by over half.", "We haven't compared a gradient at Tl with measurement, so the known error doesn't cover it.", "The remaining notes are on the crystal's structure and ground state.", "The gap in r²SCAN is typically 20 to 30% too narrow, by our tests."], "caution": "The crystal's structure or ground state is in some doubt; see the notes after the results.", "structure": {"cell": {"a": 5.529, "c": 5.213}, "sites": [["Tl", "1a", 0, 0, 0], ["Sr", "1d", "1/3", "2/3", 0.5], ["I", "1e", "2/3", "1/3", 0], ["O", "6l", 0.3821, 0.0592, 0.7906]], "relaxed_in": "r²SCAN", "starting_structure": "a calculated one from the Alexandria database"}, "values": {"sites": {"Tl": {"Vzz_1e21_V_per_m2": 19.0, "asymmetry": 0.0}, "Sr": {"Vzz_1e21_V_per_m2": -2.45, "asymmetry": 0.0, "isotope": "87Sr", "quadrupole_coupling_size_MHz": 18.0, "highest_NQR_line_MHz": 3.01}, "I": {"Vzz_1e21_V_per_m2": 1.48, "asymmetry": 0.0, "Vzz_axis": "along c", "isotope": "127I", "quadrupole_coupling_size_MHz": 24.6, "highest_NQR_line_MHz": 7.38}, "O": {"Vzz_1e21_V_per_m2": 13.8, "asymmetry": 0.58, "isotope": "17O", "quadrupole_coupling_size_MHz": 8.55, "highest_NQR_line_MHz": 2.42}}}, "ground_state": {"method": "r²SCAN", "program": "dft", "energy_above_hull_meV_per_atom": 8, "magnetic_order": "none"}, "notes_on_the_results": {"notes": ["By Löwdin's projections, I's p orbital along the axis of Vzz holds 0.82 electrons, and the two across it 0.83 each on average. These counts move charge from anions to cations, so they compare only between sites with like neighbours, and to about 0.03 electron. In our tests an imbalance of under 0.2 electron followed the gradient poorly.", "The remaining notes are on the crystal's structure and ground state.", "The crystal lies 8 meV per atom above another structure of this formula, one built by analogy with a form of SrInIO₆, in space group P-31c."]}, "run_times": {"this_property": ["r²SCAN single point with electric field gradients (9 atoms, 7×7×7 k-mesh): 9 s on 4 vCPUs (AMD EPYC).", "r²SCAN single point (9 atoms, 7×7×7 k-mesh): 19 s on 4 vCPUs (Intel Xeon).", "Together these used 1.9 vCPU-minutes."]}}